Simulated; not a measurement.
{"formula": "Mg2NiP", "space_group": "Amm2", "property": "electric field gradients and quadrupole couplings", "method": {"name": "r²SCAN", "program": "our DFT code", "known_error": "In our tests on 74 crystals, 83 quadrupole couplings of various elements lay typically 10% from the measured ones, and within 25% four times in five, though small ones can be far off."}, "notes": ["The gradients are for atoms at rest. Vzz is the tensor's principal value of largest size. A coupling is the size of eQVzz/h, for the isotope's tabulated quadrupole moment Q (Stone, IAEA, INDC(NDS)-0833, 2021). A site's number counts its element's sites in the structure's order.", "The gradient at Ni is less sure than the known error says. In our repeats of gradients over 0.3 × 10²¹ V/m² that passed our other checks, our DFT code's and VASP's sizes differed by over a quarter at 17 of 48 sites of Ni and 12 of 44 of Ir, against 4% of all others."], "caution": "Some of these results are doubtful; see the notes after them.", "values": {"sites": {"Mg1": {"Vzz_1e21_V_per_m2": -1.17, "asymmetry": 0.46, "Vzz_axis": "along c (towards a neighbouring Ni)", "isotope": "25Mg", "quadrupole_coupling_size_MHz": 5.61, "highest_NQR_line_MHz": 1.62}, "Mg2": {"Vzz_1e21_V_per_m2": 0.75, "asymmetry": 0.9, "Vzz_axis": "along c (towards a neighbouring P)", "isotope": "25Mg", "quadrupole_coupling_size_MHz": 3.59, "highest_NQR_line_MHz": 0.966}, "Ni": {"Vzz_1e21_V_per_m2": -2.81, "asymmetry": 0.92, "isotope": "61Ni", "quadrupole_coupling_size_MHz": 11.0, "highest_NQR_line_MHz": 6.23}, "P": {"Vzz_1e21_V_per_m2": 1.26, "asymmetry": 0.72}}}, "structure": {"cell": {"a": 3.543, "b": 3.85, "c": 9.463}, "sites": [["Mg", "2a", 0, 0, 0], ["Mg", "2b", 0.5, 0, 0.2947], ["Ni", "2a", 0, 0, 0.7106], ["P", "2b", 0.5, 0, 0.5798]], "relaxed_in": "r²SCAN", "starting_structure": "a calculated one from the Alexandria database"}, "ground_state": {"method": "r²SCAN", "program": "our DFT code", "energy_above_hull_meV_per_atom": 125, "magnetic_order": "none"}, "notes_on_the_results": {"notes": ["At Ni and P, a coarser mesh of k-points may change the gradient by up to a quarter, or by 0.04 × 10²¹ V/m² where it is small.", "Where the asymmetry is near 1, Vzz's sign and axis say little."]}, "run_times": {"this_property": ["Our DFT code, r²SCAN single point with electric field gradients, 2 runs (4 atoms): 12 s (5,760 k-points) and 29 s (15,840 k-points) on 16 vCPUs (AMD EPYC)."]}}